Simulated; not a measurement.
{"formula": "Tm10S19", "space_group": "P4_2/n", "property": "elastic stiffness", "method": {"name": "r²SCAN, from the stresses under strains of about 1% with the atoms relaxed, at 0 K", "program": "our DFT code", "known_error": "In our tests of r²SCAN on semiconductors and insulators without moments, the bulk modulus was typically 6% from the measured one (167 crystals), and the shear modulus 4%, mostly too high (57)."}, "notes": ["The constants are the independent ones, in Voigt's notation, with x along a and y in the plane of a and b.", "The first three moduli are a polycrystal's, as Hill's means of Reuss's and Voigt's bounds, and they give the sound speeds and the Debye temperature. The hydrostatic bulk modulus is a single crystal's, in the limit of zero pressure. The minimum conductivity is Cahill's estimate of what vibrations alone would carry in the same solid fully disordered, at high temperature, and isn't the crystal's.", "An elastically stable crystal can still have unstable vibrations.", "With 4f held in the core, any softening from those electrons' order or their response to a strain is left out. In our tests on 19 such crystals of trivalent lanthanides, eight of them elements, the bulk modulus was typically 4% from the measured one.", "The remaining notes are on the crystal's structure and ground state.", "Tm is calculated as trivalent, with its 4f electrons held in the core, so their moment and levels are left out. Its PAW file is pslibrary's, regenerated with an added f projector that was set by agreement with VASP.", "Tm's empty 4f level may really lie below the conduction band, and narrow the gap."], "values": {"bulk_modulus_GPa": 94.7, "shear_modulus_GPa": 54.2, "young_modulus_GPa": 136, "poisson_ratio": 0.26, "elastically_stable": true, "elastic_constants_GPa": {"C11": 172, "C12": 53.6, "C13": 53.4, "C33": 189, "C44": 46.4, "C66": 58.4, "C16": -11.1}, "density_g_per_cm3": 6.75, "hydrostatic_bulk_modulus_GPa": 94.6, "bulk_modulus_bounds_GPa": [94.6, 94.7], "shear_modulus_bounds_GPa": [53.3, 55.0], "universal_anisotropy_index": 0.16, "bulk_over_shear_modulus": 1.75, "young_moduli_along_x_y_z_GPa": [144, 144, 164], "linear_compressibilities_along_x_y_z_per_TPa": [3.68, 3.68, 3.21], "longitudinal_sound_speed_km_per_s": 4.97, "transverse_sound_speed_km_per_s": 2.83, "mean_sound_speed_km_per_s": 3.15, "debye_temperature_K": 348, "minimum_lattice_thermal_conductivity_W_per_m_K": 0.82}, "structure": {"origin_choice": 2, "cell": {"a": 8.528, "c": 15.543}, "sites": [["Tm", "4e", 0.75, 0.25, 0.1157], ["Tm", "8g", 0.0412, 0.1516, 0.3786], ["Tm", "8g", 0.0539, 0.1453, 0.8957], ["S", "2a", 0.25, 0.25, 0.25], ["S", "4e", 0.75, 0.25, 0.4357], ["S", "8g", 0.0289, 0.6918, 0.2502], ["S", "8g", 0.0482, 0.1516, 0.0715], ["S", "8g", 0.0539, 0.1492, 0.5617], ["S", "8g", 0.0701, 0.6162, 0.7502]], "relaxed_in": "r²SCAN", "starting_structure": "a calculated one from the Materials Project"}, "ground_state": {"method": "r²SCAN", "program": "our DFT code", "energy_above_hull_meV_per_atom": 27, "magnetic_order_without_4f_moments": "none"}, "notes_on_the_results": {"notes": ["The remaining notes are on the crystal's structure and ground state.", "At its size, the gap in r²SCAN is typically 20 to 40% too narrow, by our tests, and can be under half the real one."]}, "run_times": {"this_property": ["Our DFT code, r²SCAN relaxation in a fixed cell for the elastic constants, 5 runs (58 atoms, 75 k-points): from 24 s (1 step) to 5.2 min (5 steps) on 16 vCPUs, summing to 14 min."]}}